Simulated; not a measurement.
{"formula": "CaMoO3", "space_group": "C2/c", "property": "Bader charges", "method": {"name": "r²SCAN+U (U = 2.7 eV on Mo), with Bader's analysis of the density", "program": "our DFT code", "known_error": "In our tests on over 100 crystals, our DFT code's and VASP's mean charges of an element differed by 0.01 e in the median, and by about 0.3 e at most, in perchlorates, where our DFT code's match a calculation with all the electrons."}, "notes": ["Sites are numbered by element in the order of the structure's list, and are given only where an element's atoms differ by 0.05 e or more.", "A Bader charge is not an oxidation state: in a salt it's usually smaller, and in an alloy it also counts how the atoms share the space.", "Our own script averages the atoms' charges, and gives any maximum of the density on a bond between two like atoms of a non-metal or metalloid to those atoms.", "The remaining notes are on the crystal's structure and ground state.", "The gap in r²SCAN+U may be too narrow, but a U on Mo or W can also open a gap in a crystal that is really a metal.", "r²SCAN+U can choose the wrong magnetic order, or give one to a crystal that really has none."], "caution": "The crystal's structure or ground state is in some doubt; see the notes after the results.", "structure": {"cell": {"a": 9.697, "b": 5.569, "c": 9.579, "beta": 109.68}, "sites": [["Ca", "8f", 0.1344, 0.2243, 0.6333], ["Mo", "4c", 0.25, 0.25, 0], ["Mo", "4e", 0, 0.2577, 0.25], ["O", "8f", 0.076, 0.2369, 0.0687], ["O", "8f", 0.1538, 0.4792, 0.8507], ["O", "8f", 0.1641, 0.0117, 0.3524]], "relaxed_in": "r²SCAN+U (U = 2.7 eV on Mo)", "starting_structure": "a calculated one from the Alexandria database"}, "values": {"mean_charges_e": {"Ca": 1.61, "Mo": 2.32, "O": -1.31}, "charges_of_unlike_sites_e": {"Mo1": 2.59, "Mo2": 2.04}, "mean_basin_volumes_Å3": {"Ca": 11.9, "Mo": 10.5, "O": 12.8}}, "ground_state": {"method": "r²SCAN+U", "program": "our DFT code", "energy_above_hull_meV_per_atom": 31, "magnetic_order": "antiferromagnetic"}, "notes_on_the_results": {"notes": ["The remaining notes are on the crystal's structure and ground state.", "Started from a learned potential's guess instead, DFT relaxes the crystal into another form, with space group C2/c and 12.14 Å³ per atom, which is 4 meV per atom lower.", "The crystal lies 31 meV per atom above another structure of this formula, one from the Materials Project in space group P2_1/c.", "In its magnetic order, a distortion shifts atoms by up to 0.02 Å, which is averaged out in the structure that is given."]}, "run_times": {"this_property": ["Our DFT code, r²SCAN+U single point with Bader charges (40 atoms, 96 k-points, spin-polarised): 3.8 min on 16 vCPUs (AMD EPYC)."]}}